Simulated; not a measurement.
{"formula": "Cr4SiSe8", "space_group": "F-43m", "property": "magnetic ordering temperature, exchange couplings and magnons", "method": {"name": "r²SCAN fit to collinear orders' energies, with a classical Monte Carlo", "program": "The DFT code and UppASD 6.0.2", "known_error": "On insulators in our tests, it came within a quarter of the measured ordering temperature for 8 of 17, and was mostly too high."}, "notes": ["The couplings are from the energies of collinear orders, with the relaxed crystal held. 11 runs were made, in cells of up to 26 atoms. The k-meshes have 32 to 64 points.", "The Curie–Weiss temperature is much rougher than an ordering temperature, and can have the wrong sign where couplings compete.", "A coupling's neighbours are the number of such pairs that an atom of its first site has, on average.", "With the same couplings, quantum spins S would have mean-field and Curie–Weiss temperatures (S + 1)/S times as large as these classical ones.", "For Cr, Mn, Fe and Ni, r²SCAN's couplings are about 1.2 to 2.2 times too strong (judging by Alaei et al., arXiv:2504.15764). Classical spins order too low, which partly hides that in the temperature.", "The remaining notes are on the crystal's structure and ground state.", "r²SCAN can choose the wrong magnetic order, or give one to a crystal that really has none."], "caution": "Some of these results are doubtful; see the notes after them.", "structure": {"cell": {"a": 10.414}, "sites": [["Cr", "16e", 0.3825, 0.3825, 0.3825], ["Si", "4a", 0, 0, 0], ["Se", "16e", 0.1294, 0.1294, 0.1294], ["Se", "16e", 0.6183, 0.6183, 0.6183]], "relaxed_in": "r²SCAN", "starting_structure": "a calculated one, made by putting other elements into a structure from the Materials Project or the Crystallography Open Database and relaxing it with the learned potential PET-OMat"}, "values": {"neel_temperature_K": null, "mean_field_temperature_K": 276, "curie_weiss_temperature_K": 225, "model_keeps_the_order": true, "magnon_bandwidth_meV": 67, "fastest_magnon_speed_km_per_s": 3.5, "mean_spins_with_what_they_induce_μB": {"Cr": 3.0}, "chief_couplings": [{"pair": "Cr–Cr", "distance_Å": 3.46, "neighbours": 3, "spins": "parallel", "J_meV": 22.7}, {"pair": "Cr–Cr", "distance_Å": 3.9, "neighbours": 3, "spins": "67% opposed", "J_meV": 1.7}, {"pair": "Cr–Cr", "distance_Å": 7.36, "neighbours": 12, "spins": "67% opposed", "J_meV": -1.3}]}, "ground_state": {"method": "r²SCAN", "program": "dft", "energy_above_hull_meV_per_atom": 40, "magnetic_order": "antiferromagnetic"}, "notes_on_the_results": {"notes": ["They are fitted to E = −Σ J e·e over pairs of unit vectors, so a positive J favours parallel spins. There are 5 couplings, out to 7.4 Å, which take in those of longer bonds. Of the couplings, 1 is too small to tell from none, and taken as none. The fit misses the energies by 0.46 meV per spin, where those energies span 56 meV per spin.", "All of one atom's couplings add up to: Cr +71.5 meV. In such a sum each counts as positive where it favours this order. In the model, parallel spins lie 6.7 meV per spin above this order, with the structure held.", "In the model this order is stable against every small turn, so no spiral, canting or other order lies lower.", "In a classical Monte Carlo (UppASD) it orders at 19 K, against 276 K in mean field. In two directions or three the order has next to no stiffness against a slow twist, since its couplings are weak there, or cancel. The Monte Carlo's figure then rests on what little holds the order together, and on the shape of the sample that was simulated, so it isn't given as a value. Whether and where the real crystal orders would also depend on quantum fluctuations and on the anisotropy, which is left out.", "The magnons are from linear spin-wave theory without anisotropy. The long waves' speed in the slowest direction couldn't be settled.", "The remaining notes are on the crystal's structure and ground state.", "Without a U, the gap in r²SCAN of a compound with moments on an open d shell can be several times too narrow."]}, "run_times": {"this_property": ["r²SCAN single point, 8 runs (spin-polarised): from 26 s (13 atoms, 4×4×4 k-mesh) to 99 s (26 atoms, 36 k-points) on 4 vCPUs (AMD EPYC), summing to 7.4 min.", "r²SCAN single point, 3 runs (26 atoms, spin-polarised): from 21 s (36 k-points) to 49 s (32 k-points) on 16 vCPUs (AMD EPYC), summing to 1.7 min.", "UppASD, classical Heisenberg Monte Carlo temperature scan with the model's ground state and spin waves (8 spins and 72 couplings per cell, supercells of some thousands of spins): 21 s on 16 vCPUs (Intel Xeon).", "Together these used 63 vCPU-minutes."]}}